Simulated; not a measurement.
{"formula": "Cs2NaNiBr6", "space_group": "P-3m1", "property": "band gap", "method": {"name": "HSE06, without phonons or spin–orbit coupling", "program": "dft", "known_error": "In our tests HSE06 and r²SCAN disagreed on which magnets are half-metals, as on Co₂MnSi and Co₂FeSi, and we have no test of one spin's gap against measurement."}, "notes": ["HSE06 exaggerates a metal's splitting of the spins, and can make a half-metal of one that really has no such gap, or no moments.", "The calculation keeps the crystal's symmetry, so it could miss a gap that needs orbitals or charges to order, or atoms to pair.", "The remaining notes are on the crystal's structure and ground state.", "r²SCAN+U+rVV10 can choose the wrong magnetic order, or give one to a crystal that really has none."], "caution": "The crystal's structure or ground state is in some doubt; see the notes after the results.", "values": {"band_gap_eV": 0.0, "gap_of_one_spin_eV": 3.2, "sizes_of_the_largest_moments_within_atomic_spheres_μB": {"Ni": 1.45}}, "structure": {"cell": {"a": 7.36, "c": 6.681}, "sites": [["Cs", "2d", "1/3", "2/3", 0.2505], ["Na", "1a", 0, 0, 0], ["Ni", "1b", 0, 0, 0.5], ["Br", "6i", 0.1641, 0.8359, 0.715]], "relaxed_in": "r²SCAN+U+rVV10 (U = 2.4 eV on Ni)", "starting_structure": "a calculated one from the Alexandria database"}, "ground_state": {"method": "r²SCAN+U+rVV10", "program": "dft", "energy_above_hull_meV_per_atom": 73, "band_gap_eV": 0.0, "magnetic_order": "ferromagnetic", "kind_of_order_is_decided_in_this_method": false}, "notes_on_the_results": {"notes": ["The valence and conduction bands overlap, by at least 0.48 eV.", "It is a half-metal in HSE06: the minority spin has a gap of 3.20 eV, with the Fermi level about 0.4 eV above the gap's lower edge.", "In r²SCAN+U+rVV10 it is a half-metal too.", "The remaining notes are on the crystal's structure and ground state.", "The magnetic order is undecided, since the lowest states are too close to rank with confidence.", "The crystal comes out as a metal with its U, which suits insulators: a U favours moments, and an order of charges or orbitals that would open a gap can be missed."]}, "run_times": {"this_property": ["HSE06 single point with band energies (10 atoms, 4×4×4 k-mesh, bands at 5 k-points, spin-polarised): 78 s on 16 vCPUs (Intel Xeon).", "HSE06 single point with band energies (10 atoms, 4×4×4 k-mesh, bands at 5 k-points, spin-polarised): 38 s on 32 vCPUs (Intel Xeon).", "PBEsol+U single point, 2 runs (10 atoms, 9 k-points, spin-polarised): 7 s each on 4 vCPUs (Intel Xeon).", "PBEsol+U search for the lowest filling of the orbitals (10 atoms, 9 k-points, spin-polarised, light settings): 6 s on 4 vCPUs (Intel Xeon).", "Together these used 42 vCPU-minutes."]}}